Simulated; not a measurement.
{"formula": "BaCa3Pt", "space_group": "Pm-3m", "property": "electric field gradients and quadrupole couplings", "method": {"name": "r²SCAN", "program": "dft", "known_error": "These runs use the DFT code's usual PAW data, as the ground state did."}, "notes": ["The gradients are for atoms at rest. Vzz is the tensor's principal value of largest size. A coupling is the size of eQVzz/h, for the isotope's tabulated quadrupole moment Q (Stone, IAEA, INDC(NDS)-0833, 2021).", "Spin–orbit coupling is left out, which can move the gradients at and beside Pt. In our tests it moved some heavy elements' by next to nothing, and Bi's in Bi₂Se₃ by over half.", "The gradients are those of the magnetic state, whose order, uneven filling of the orbitals or slight distortion can give a site a gradient or an asymmetry that the structure's symmetry forbids. Where it makes a site's atoms differ, the largest is given. An NQR line leaves out the hyperfine field of that order, which would split it.", "The remaining notes are on the crystal's structure and ground state.", "r²SCAN can give a metal moments that are too large, or that the real one lacks, and can choose the wrong order."], "structure": {"cell": {"a": 5.76}, "sites": [["Ba", "1a", 0, 0, 0], ["Ca", "3c", 0, 0.5, 0.5], ["Pt", "1b", 0.5, 0.5, 0.5]], "relaxed_in": "r²SCAN", "starting_structure": "a calculated one from the Alexandria database"}, "values": {"sites": {"Ba": {"Vzz_1e21_V_per_m2": 0.0}, "Ca": {"Vzz_1e21_V_per_m2": -5.34, "asymmetry": 0.0, "Vzz_axis": "along ⟨100⟩ (towards a neighbouring Pt)", "isotope": "43Ca", "quadrupole_coupling_size_MHz": 5.27, "highest_NQR_line_MHz": 1.13}, "Pt": {"Vzz_1e21_V_per_m2": 0.0}}}, "ground_state": {"method": "r²SCAN", "program": "dft", "energy_above_hull_meV_per_atom": null, "magnetic_order": "ferromagnetic"}, "notes_on_the_results": {"notes": ["Among the atoms of Ca, Vzz lies along 3 different directions.", "The remaining notes are on the crystal's structure and ground state.", "We don't give the energy above the hull, which is in doubt."]}, "run_times": {"this_property": ["r²SCAN single point with electric field gradients (5 atoms, 2,000 k-points, spin-polarised): 84 s on 4 vCPUs (Intel Xeon).", "r²SCAN single point with electric field gradients on a coarser k-mesh as a check (5 atoms, 11×11×11 k-mesh, spin-polarised): 55 s on 4 vCPUs (Intel Xeon).", "Together these used 9.3 vCPU-minutes."]}}